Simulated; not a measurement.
{"formula": "Ca6Cu2Sn", "space_group": "Immm", "property": "relaxed structure and formation energy", "method": {"name": "r²SCAN", "program": "dft", "known_error": "On alloys and other crystals with few anions or none in our tests, it missed measured formation enthalpies by 0.05 eV per atom and volumes by 1.5% on average. Its competing phases and elements may have used any of our builds. Put on one zero, their energies agreed within 0.13 meV per atom in nine of ten, but about one magnetic run in fifty ended in another state."}, "notes": ["A learned potential took the relaxation's first steps, and DFT finished it. No distortion of lower symmetry was looked for, except any that an order of spins or orbitals brings, so the crystal may be unstable against one.", "The values with spin–orbit coupling rest on a further run, with no atom moved. All the others leave it out.", "The hull is built from a list of measured and predicted phases of these elements, in the same method. Most of those were relaxed by a learned potential and then loosely by DFT, which in a few left the potential's cell as it was.", "In our tests the cohesive energies of 22 transition metals missed by 0.4 eV per atom on average, and a compound carries its elements' errors in proportion.", "The states at the Fermi level are averaged over about 0.1 eV.", "A label such as Ca1 counts that element's sites, in the structure's order.", "The formation energy is relative to fcc Ca, fcc Cu and grey Sn.", "Our list of phases has no other structure of this formula, so none was compared.", "r²SCAN puts grey tin, the reference for Sn, about 0.1 eV per atom too far below white tin, the metal (against the real difference in Mehl et al., arXiv:2010.07168). So a metal's formation energy can be about 0.1 eV too high for each Sn atom, as our fit to measured intermetallics also finds, with a wide scatter. That changes its energy above the hull only where elemental Sn is a competing phase."], "structure": {"cell": {"a": 9.702, "b": 10.337, "c": 10.548}, "sites": [["Ca", "8l", 0, 0.2979, 0.2356], ["Ca", "8m", 0.2038, 0, 0.1752], ["Ca", "8n", 0.2835, 0.3154, 0], ["Cu", "4g", 0, 0.1224, 0], ["Cu", "4i", 0, 0, 0.3864], ["Sn", "2b", 0, 0.5, 0.5], ["Sn", "2d", 0.5, 0, 0.5]], "relaxed_in": "r²SCAN", "before_relaxation": {"source": "a calculated one from the Alexandria database", "space_group": "Immm", "cell": {"a": 9.715, "b": 10.349, "c": 10.613}, "sites": [["Ca", "8l", 0, 0.298, 0.2372], ["Ca", "8m", 0.2039, 0, 0.1748], ["Ca", "8n", 0.2824, 0.3148, 0], ["Cu", "4g", 0, 0.1276, 0], ["Cu", "4i", 0, 0, 0.3846], ["Sn", "2b", 0, 0.5, 0.5], ["Sn", "2d", 0.5, 0, 0.5]]}}, "values": {"formation_energy_eV_per_atom": -0.265, "energy_above_hull_meV_per_atom": 47, "cohesive_energy_eV_per_atom": 2.88, "band_gap_eV": 0.0, "states_at_fermi_level_per_eV_per_atom": 0.5, "unenhanced_sommerfeld_coefficient_mJ_per_K2_per_mol_of_atoms": 1.17, "density_g_per_cm3": 3.05, "volume_Å3_per_atom": 29.39, "magnetic_order": "none", "formation_energy_with_spin_orbit_eV_per_atom": -0.265, "band_gap_with_spin_orbit_eV": 0.0, "states_at_fermi_level_with_spin_orbit_per_eV_per_atom": 0.5, "dimensions_of_bonding": 3, "is_polar": false, "nearest_neighbours_Å": {"Cu–Cu": 2.4, "Ca–Cu": 2.98, "Ca–Sn": 3.25}, "neighbours": {"Ca1": "2 Cu at 3.08 and 3.47 Å, 2 Sn at 3.25 and 3.48 Å and 8 Ca (4 at 3.68 and 4 at 3.71 Å)", "Ca2": "3 Cu (1 at 2.98 and 2 at 2.99 Å), 1 Sn at 3.42 Å and 10 Ca at 3.68 to 3.95 Å", "Ca3": "3 Cu (2 at 3.08 and 1 at 3.40 Å), 2 Sn at 3.35 and 3.88 Å and 9 Ca at 3.68 to 3.92 Å", "Cu1": "1 Cu at 2.53 Å and 8 Ca (4 at 2.99, 2 at 3.08 and 2 at 3.40 Å)", "Cu2": "1 Cu at 2.40 Å and 8 Ca (2 at 2.98, 4 at 3.08 and 2 at 3.47 Å)", "Sn1": "12 Ca (4 at 3.42, 4 at 3.48 and 4 at 3.88 Å) [icosahedron]", "Sn2": "8 Ca (4 at 3.25 and 4 at 3.35 Å) [cube]"}, "shortest_distances_of_other_pairs_Å": {"Cu–Sn": 3.9}, "lowest_mixture_of_other_formulas": [{"formula": "Ca2Cu", "space_group": "Pnma", "share_of_atoms": 0.667, "formation_energy_eV_per_atom": -0.084, "structure_is_from": "the Materials Project"}, {"formula": "Ca2Sn", "space_group": "Pnma", "share_of_atoms": 0.333, "formation_energy_eV_per_atom": -0.766, "structure_is_from": "the Materials Project"}], "energy_above_that_mixture_meV_per_atom": 47}, "notes_on_the_results": {"notes": ["The relaxed crystal is itself among the listed phases, one from Alexandria.", "No lower state came from starting with parallel or opposed spins."]}, "run_times": {"relaxation_and_ground_state": ["The learned potential PET-MAD, first guess at the structure, which DFT may not use (18 atoms): 16 s on 4 vCPUs (AMD EPYC).", "r²SCAN single point, 2 runs (18 atoms): 30 s (72 k-points, light settings) and 67 s (3×3×3 k-mesh, spin-polarised) on 4 vCPUs (Intel Xeon).", "r²SCAN single point, 9 runs (18 atoms): from 10 s to 57 s (both of those: 72 k-points, spin-polarised, light settings) on 16 vCPUs, summing to 4.2 min.", "r²SCAN relaxation (18 atoms, 72 k-points, 4 steps): 11 s on 16 vCPUs (AMD EPYC).", "r²SCAN single point with band energies (18 atoms, 96 k-points, bands at 107 k-points): 20 s on 16 vCPUs (AMD EPYC).", "r²SCAN single point with density of states (18 atoms, 32 k-points, 256-point k-mesh for the density of states): 12 s on 16 vCPUs (AMD EPYC).", "r²SCAN+SOC single point with density of states (18 atoms, 32 k-points, 256-point k-mesh for the density of states): 53 s on 16 vCPUs (Intel Xeon).", "Together these used 1.7 vCPU-hours."]}}